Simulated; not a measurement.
{"formula": "Sc4Mg", "space_group": "I4/mmm", "property": "electric field gradients and quadrupole couplings", "method": {"name": "r²SCAN", "program": "dft", "known_error": "In our tests on 74 crystals, none a known magnet or with a U, 83 quadrupole couplings lay typically 10% from the measured ones, but small ones can be far off, and in four salts with nearly degenerate d orbitals Fe's Mössbauer splittings were mostly 1.6 to 3 times too large."}, "notes": ["The gradients are for atoms at rest. Vzz is the tensor's principal value of largest size. A coupling is the size of eQVzz/h, for the isotope's tabulated quadrupole moment Q (Stone, IAEA, INDC(NDS)-0833, 2021). A site's number counts its element's sites in the structure's order.", "The gradients are those of the magnetic state, whose order, uneven filling of the orbitals or slight distortion can give a site a gradient or an asymmetry that the structure's symmetry forbids. Where it makes a site's atoms differ, the largest is given. An NQR line leaves out the hyperfine field of that order, which would split it.", "The remaining notes are on the crystal's structure and ground state.", "r²SCAN can give a metal moments that are too large, or that the real one lacks, and can choose the wrong order."], "caution": "Some of these results are doubtful; see the notes after them.", "values": {"sites": {"Sc1": {"Vzz_1e21_V_per_m2": -0.06, "asymmetry": 0.0, "Vzz_axis": "along c", "isotope": "45Sc", "quadrupole_coupling_size_MHz": 0.293, "highest_NQR_line_MHz": 0.063}, "Sc2": {"Vzz_1e21_V_per_m2": 0.49, "asymmetry": 0.0, "Vzz_axis": "along c", "isotope": "45Sc", "quadrupole_coupling_size_MHz": 2.59, "highest_NQR_line_MHz": 0.556}, "Mg": {"Vzz_1e21_V_per_m2": -0.43, "asymmetry": 0.0, "isotope": "25Mg", "quadrupole_coupling_size_MHz": 2.08, "highest_NQR_line_MHz": 0.625}}}, "structure": {"cell": {"a": 3.317, "c": 22.428}, "sites": [["Sc", "4e", 0, 0, 0.197], ["Sc", "4e", 0, 0, 0.4027], ["Mg", "2a", 0, 0, 0]], "relaxed_in": "r²SCAN", "starting_structure": "a calculated one from the Alexandria database"}, "ground_state": {"method": "r²SCAN", "program": "dft", "energy_above_hull_meV_per_atom": 27, "magnetic_order": "ferromagnetic", "kind_of_order_is_decided_in_this_method": false}, "notes_on_the_results": {"notes": ["At Mg, a coarser mesh of k-points may change the gradient by up to a quarter, or by 0.04 × 10²¹ V/m² where it is small.", "The remaining notes are on the crystal's structure and ground state.", "The magnetic order is undecided, since the lowest states are too close to rank with confidence."]}, "run_times": {"this_property": ["r²SCAN single point with electric field gradients (5 atoms, 3,125 k-points, spin-polarised): 40 s on 16 vCPUs (AMD EPYC).", "r²SCAN single point with electric field gradients (5 atoms, 1,600 k-points, spin-polarised): 79 s on 4 vCPUs (AMD EPYC).", "Together these used 16 vCPU-minutes."]}}